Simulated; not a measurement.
{"formula": "Pd4Ag3Sb", "space_group": "I4/mmm", "property": "optical response and colour of a metal", "method": {"name": "r²SCAN", "program": "dft", "known_error": "In our tests on 21 metals, its reflectance near 633 nm missed the measured one by 4 percentage points in the median, but by 19 to 28 in copper, TiN and AuAl₂, and in an earlier test by 38 in VN."}, "notes": ["The spectrum is that of independent particles, without local fields or spin–orbit coupling. The free electrons' damping isn't calculated, but taken as 0.1 eV. The transitions between bands are smeared by 0.1 eV, and their lifetimes, which would smooth peaks and dips, are left out.", "A reflectance is a flat surface's at normal incidence, and the colour is that of its mirror reflection in daylight. They and ε are means over polarisations. The film is free-standing and has that mean ε, and the sunlight is AM1.5G. The sphere is far smaller than the wavelength, and a value for a range is a mean over photon energy.", "r²SCAN puts the filled d bands of Ag too high, so any transitions from them begin too low, in a true metal by some tenths of an eV.", "The lowest plasmon is taken as the first energy at which ε₁ rises through zero with an ε₂ under 2, or under 5 if that zero is sharp."], "values": {"unscreened_plasma_energy_of_free_electrons_eV": 5.45, "least_unscreened_plasma_energy_over_polarisations_eV": 4.76, "polarisation_of_plasmon_and_onset": "across c", "lowest_plasmon_eV": null, "interband_onset_eV": null, "reflectance_percent": {"450 nm": 54, "550 nm": 56, "633 nm": 60, "650 nm": 60}, "permittivity_at_633_nm": {"ε1": -6.1, "ε2": 16}, "interband_ε2": {"0.5 eV": 36, "0.75 eV": 32, "1 eV": 34, "1.25 eV": 22, "1.5 eV": 19, "2 eV": 15, "3 eV": 9.0, "5 eV": 5.5}, "plasmonic_quality_−ε1/ε2_at_633_nm": 0.38, "colour_CIELAB": {"L*": 80, "a*": 2, "b*": 2, "C*": 3}, "sunlight_absorbed_by_an_opaque_piece_percent": 37, "daylight_through_a_10_nm_film_percent": 30, "width_of_hyperbolic_range_eV": 0.0, "absorption_of_a_small_sphere_in_water_um2_per_um3": {"400 to 700 nm": 21, "700 to 1350 nm": 5.5}, "mean_interband_ε2_from_800_to_2500_nm": 28}, "structure": {"cell": {"a": 4.683, "c": 12.024}, "sites": [["Pd", "8g", 0, 0.5, 0.1216], ["Ag", "2a", 0, 0, 0], ["Ag", "4e", 0, 0, 0.2468], ["Sb", "2b", 0, 0, 0.5]], "relaxed_in": "r²SCAN", "starting_structure": "a calculated one from the Alexandria database"}, "ground_state": {"method": "r²SCAN", "program": "dft", "energy_above_hull_meV_per_atom": 35, "magnetic_order": "none"}, "notes_on_the_results": {"notes": ["The free electrons' plasma energy is 5.45 eV (5.8 across c and 4.8 along c). The plasmon is given for light polarised across c, where the crystal conducts best. That polarisation's ε₁ first rises through zero at 3.95 eV, but with an ε₂ of 6.4 that is too damped to count as a plasmon. That polarisation has no plasmon up to 24 eV.", "For light polarised across c, the ε₂ of the transitions between bands is already over 1 at 0.3 eV, the lowest energy that is looked at, so no onset is given.", "At 633 nm, depending on the polarisation, it reflects 62% across c and 54% along c, a contrast of 8 points.", "The absorption of a small sphere of it in water has no strong, clear peak between 0.5 and 5 eV, but rises to 69 μm² per μm³ by 5 eV. The sphere's plasmon needs ε₁ near −3.5 and a small ε₂.", "From 5.63 eV to 6.41 eV, ε₁ is negative for one polarisation and positive for another, and that is the widest of several such stretches. But to count as hyperbolic it has to be larger in size than ε₂ in both, and no such range is 0.05 eV wide. Within that stretch it comes nearest at 5.88 eV, where ε is −0.48 + 5.0i across c and 0.76 + 5.5i along c."]}, "run_times": {"this_property": ["r²SCAN single point with independent-particle optics (8 atoms, 512 k-points, 134 bands, k·p interpolation between the k-points): 81 s on 4 vCPUs (AMD EPYC)."]}}